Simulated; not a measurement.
{"formula": "Sr2MgWO6", "space_group": "C2/m", "property": "elastic stiffness", "method": {"name": "r²SCAN, from the stresses under small strains with the atoms relaxed, at 0 K", "program": "dft", "known_error": "In our tests of r²SCAN on semiconductors and insulators without moments, the bulk modulus was typically 6% from the measured one (167 crystals), and the shear modulus 4%, mostly too high (57)."}, "notes": ["The values leave out spin–orbit coupling.", "The remaining notes are on the crystal's structure and ground state.", "In a wide-gap oxide of Ti, V, Nb, Ta, Mo or W, the gap in r²SCAN is typically 0 to 15% below the measured edge of absorption, by our tests."], "caution": "Some of these results are doubtful; see the notes after them.", "values": {"bulk_modulus_GPa": null, "shear_modulus_GPa": null, "young_modulus_GPa": null, "poisson_ratio": null, "elastically_stable": null, "elastic_constants_GPa": null, "density_g_per_cm3": 6.43}, "structure": {"cell": {"a": 9.676, "b": 5.587, "c": 5.618, "beta": 125.43}, "sites": [["Sr", "4i", 0.2502, 0, 0.7478], ["Mg", "2a", 0, 0, 0], ["W", "2d", 0, 0.5, 0.5], ["O", "4i", 0.2593, 0, 0.2106], ["O", "8j", 0.0253, 0.2582, 0.2852]], "relaxed_in": "r²SCAN", "starting_structure": "a calculated one from the Alexandria database"}, "ground_state": {"method": "r²SCAN", "program": "dft", "energy_above_hull_meV_per_atom": 0, "magnetic_order": "none"}, "notes_on_the_results": {"notes": ["A strain of about 1% moves atoms by up to 0.26 Å, too far for the stresses to be taken as linear in it, so there are no reliable elastic constants. The crystal is very soft along that motion, or unstable. Atoms of the site O2, counting that element's sites in the structure's order, move furthest, one of them roughly along [110], under the strain ε₅ = +1.5%, ε₆ = −1.5% (x along a and y in the plane of a and b).", "A linear fit to the stresses all the same gives, in GPa, C₁₁ = 268, C₁₂ = 87.2, C₁₃ = 86.5, C₂₂ = 248, C₂₃ = 86.9, C₃₃ = 272, C₄₄ = 36.1, C₅₅ = 60.0, C₆₆ = 56.8, C₁₅ = −24.7, C₂₅ = 9.9, C₃₅ = 6.0, C₄₆ = 16.9 (atoms relaxed under strains of about 1%, x along a and y in the plane of a and b). Hill's mean of those gives a bulk modulus of 145 GPa and a shear modulus of 59.4 GPa. These numbers may be far off, and don't count as results."]}, "run_times": {"this_property": ["r²SCAN relaxation in a fixed cell for the elastic constants, 8 runs (10 atoms, 144 k-points): from 6 s (4 steps) to 70 s (12 steps) on 16 vCPUs, summing to 3.1 min."]}}